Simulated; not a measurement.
{"material": "amorphous Tb₀.₆In₀.₄O₁.₅ on monolayer WSe₂", "family": "amorphous insulators on monolayer channels", "design": {"channel": "WSe2", "host": "Tb", "guest": "In", "share": 0.4, "nitrogen": 0}, "what": "one periodic stack of amorphous Tb₀.₆In₀.₄O₁.₅ and monolayer WSe₂, with two interfaces", "formula": "In20Tb30W12H8O79Se24", "method": "A stack is periodic, with one perfect trigonal prismatic sheet of 12 formula units between the two faces of a film of the insulator. The film was melted and quenched alone by the learned potential PET-MAD, with every mass set to 25 u, and four hydrogens on each face, which extra anions balance (two H₂O in an oxide). Restraints kept it within 21 Å, the anions apart, and each hydrogen on an anion near its face. That potential, with D3's dispersion, laid the sheet on the film and set the stack's height. Then r²SCAN+rVV10 relaxed its atoms for up to about eight steps at Γ, and r²SCAN at one other k-point lined up the sheet and the film's middle by the potentials at their atoms. The insulator's edges are medians over 6 cells of the glass alone, which PET-MAD quenched and r²SCAN relaxed. They are from PBE0 with 1/ε∞ of exact exchange, in one snapshot of PET-MAD's zero-point and 300 K vibrations. The sheet is cut from the 2H crystal, as r²SCAN+rVV10 relaxes that. Its edges are the free sheet's in HSE06, each moved as spin–orbit coupling moves r²SCAN's. The code is our DFT code, but for the crystal, the spin–orbit shifts and the glass's ε∞, which are VASP's.", "check_against_measurements": {"summary": "This method failed its check, against 20 barriers for holes by photoemission on MoS₂ and WS₂ of one or more layers. A change of insulator was 1.31 eV off (root mean square), where 0.5 was allowed and predicting no change gives 1.28. The values were 1.0 eV off, and the worst, one each of TiO₂ and ZnO, 2.5 eV. Three changes of channel on silica were 0.95 eV off, against 0.57. Six conduction edges by internal photoemission were from 0.4 eV too low to 1.4 eV too high. These figures are from before hydrogen was tethered to the anions in the melt. The channel's gap, which the barrier for electrons subtracts, is unchecked, as are the density, the permittivity and the bonds.", "properties": {}}, "known_limit": "Where our DFT code holds a lanthanide's 4f shell in the core, it uses pslibrary's PAW files with an added f projector. That projector was set by agreement with VASP, so a repeat in VASP isn't wholly independent.", "caveats": ["The barriers rest on the dipoles of the film's faces, which the potential and the assumed amount of hydrogen set, and the standard errors leave that out. The potential feels no long-range field, and nothing keeps a film unpolarised. So a stack's barriers are for the film's middle, between faces whose own can differ by 2 eV. An insulator that is grown on a sheet may meet it quite differently, and its screening of the sheet's gap isn't included.", "A stack has a gap if r²SCAN gives it over 0.3 eV at its one k-point. The others are averaged in, and the mean is unsound if they are the majority.", "The learned potential treated Tb as Y. DFT has Tb with its 4f shell in the core, so the edges leave out any 4f levels.", "By our own rule, a cell is partly crystallised if its cations' strongest Bragg peak is over half a perfect crystal's. Glassy ones have 0.15 to 0.4 of it, and some lie between.", "The hybrid's gaps of these glasses can miss those of real films by about 2 eV either way. Silica's is 9.9 eV against a measured 8.9 (Afanas'ev and Stesmans, 2000).", "The quick quench leaves defects in some films, such as molecules of water, or silicon with under four anions."], "this_stack": {"electron_barrier_ev": 1.089, "hole_barrier_ev": 1.404, "r2scan_gap_at_one_k_point_ev": 1.999}, "mean_of_all_stacks": {"electron_barrier_ev": 1.053, "hole_barrier_ev": 1.439, "percent_with_a_gap": 93.75}, "partly_crystallised": false, "strongest_bragg_peak_of_the_cations": 0.292, "closest_pair_across_without_hydrogen": {"atoms": "Se–O", "angstrom": 2.92}, "hydrogens_on_no_anion": 0, "oxygens_with_two_or_more_hydrogens": 0, "quench_ps": 14.4, "structure_from_learned_potential": {"lattice_angstrom": [[11.424, 0.0, 0.0], [-5.712, 9.894, 0.0], [0.0, 0.0, 25.026]], "sites_fractional": [["W", 0.1411, 0.663, 0.0704], ["Se", 0.8097, 0.3275, 0.004], ["Se", 0.8065, 0.3291, 0.137], ["W", 0.3073, 0.9936, 0.0689], ["Se", 0.9753, 0.6614, 0.0028], ["Se", 0.9729, 0.663, 0.1351], ["W", 0.1401, 0.1604, 0.0712], ["Se", 0.8069, 0.8289, 0.0035], ["Se", 0.8086, 0.8275, 0.1368], ["W", 0.3093, 0.4961, 0.072], ["Se", 0.9737, 0.1615, 0.005], ["Se", 0.9738, 0.1602, 0.1378], ["W", 0.476, 0.8277, 0.0702], ["Se", 0.1411, 0.4945, 0.0066], ["Se", 0.1414, 0.4974, 0.1376], ["W", 0.4749, 0.3286, 0.0699], ["Se", 0.1413, 0.9956, 0.0036], ["Se", 0.1415, 0.993, 0.1362], ["W", 0.6417, 0.6615, 0.0702], ["Se", 0.3061, 0.3283, 0.0057], ["Se", 0.3085, 0.3274, 0.1374], ["W", 0.8073, 0.9942, 0.0711], ["Se", 0.4743, 0.66, 0.0043], ["Se", 0.4769, 0.6626, 0.1376], ["W", 0.6416, 0.1612, 0.0702], ["Se", 0.3091, 0.8266, 0.0032], ["Se", 0.309, 0.8287, 0.1356], ["W", 0.8074, 0.4949, 0.0694], ["Se", 0.4754, 0.1617, 0.0033], ["Se", 0.4716, 0.1595, 0.135], ["W", 0.9739, 0.8286, 0.0691], ["Se", 0.6411, 0.4951, 0.0027], ["Se", 0.6412, 0.4942, 0.1362], ["W", 0.9737, 0.3275, 0.072], ["Se", 0.6422, 0.9948, 0.0039], ["Se", 0.6405, 0.9949, 0.137], ["O", 0.6967, 0.3802, 0.3453], ["O", 0.423, 0.0113, 0.6794], ["O", 0.3974, 0.2397, 0.7215], ["In", 0.0012, 0.0043, 0.489], ["O", 0.0199, 0.618, 0.2454], ["Tb", 0.0363, 0.9477, 0.3356], ["O", 0.1142, 0.0781, 0.8776], ["Tb", 0.1875, 0.2929, 0.7003], ["O", 0.4224, 0.7428, 0.8006], ["O", 0.0267, 0.115, 0.5629], ["O", 0.1964, 0.7823, 0.8684], ["Tb", 0.394, 0.6052, 0.6047], ["In", 0.4446, 0.9159, 0.613], ["O", 0.2284, 0.8016, 0.7466], ["In", 0.7552, 0.1142, 0.4447], ["O", 0.7487, 0.5811, 0.2741], ["In", 0.003, 0.2004, 0.8499], ["Tb", 0.9887, 0.9391, 0.6153], ["Tb", 0.296, 0.8386, 0.3337], ["Tb", 0.6705, 0.8992, 0.3152], ["Tb", 0.6453, 0.8666, 0.8137], ["Tb", 0.0739, 0.8659, 0.8414], ["O", 0.4982, 0.3536, 0.4118], ["Tb", 0.0649, 0.5497, 0.8615], ["O", 0.7812, 0.172, 0.5237], ["Tb", 0.3594, 0.1276, 0.2719], ["O", 0.2226, 0.5615, 0.5508], ["O", 0.0003, 0.8585, 0.7594], ["In", 0.4876, 0.396, 0.5826], ["O", 0.3764, 0.428, 0.527], ["Tb", 0.9528, 0.3746, 0.737], ["O", 0.6042, 0.6707, 0.8517], ["O", 0.3669, 0.4409, 0.7706], ["O", 0.5749, 0.1609, 0.4528], ["Tb", 0.3065, 0.7376, 0.4934], ["O", 0.6346, 0.4316, 0.6393], ["O", 0.7764, 0.9307, 0.6123], ["Tb", 0.1564, 0.3333, 0.5439], ["O", 0.0623, 0.3242, 0.4722], ["O", 0.8375, 0.5984, 0.4043], ["O", 0.8969, 0.8233, 0.54], ["Tb", 0.8463, 0.1493, 0.6109], ["O", 0.2456, 0.1111, 0.3524], ["O", 0.2479, 0.9005, 0.2543], ["O", 0.5753, 0.6352, 0.3661], ["In", 0.7714, 0.7511, 0.4124], ["O", 0.4503, 0.066, 0.3352], ["O", 0.9914, 0.3558, 0.5869], ["Tb", 0.6963, 0.5452, 0.8387], ["O", 0.494, 0.7978, 0.5573], ["O", 0.1297, 0.518, 0.7888], ["O", 0.3889, 0.9504, 0.5354], ["O", 0.4528, 0.2013, 0.5793], ["In", 0.2715, 0.0346, 0.5548], ["O", 0.2793, 0.5999, 0.8973], ["O", 0.3542, 0.3818, 0.8778], ["O", 0.8492, 0.7375, 0.653], ["O", 0.8219, 0.8551, 0.3389], ["O", 0.6842, 0.0417, 0.3708], ["In", 0.2191, 0.2759, 0.321], ["In", 0.3908, 0.5625, 0.8385], ["Tb", 0.7962, 0.6062, 0.5716], ["O", 0.169, 0.9194, 0.6185], ["O", 0.8484, 0.3265, 0.4246], ["O", 0.8027, 0.9561, 0.4625], ["Tb", 0.5674, 0.4602, 0.3269], ["In", 0.9689, 0.1594, 0.2621], ["O", 0.217, 0.0898, 0.4853], ["O", 0.0715, 0.3578, 0.9019], ["O", 0.4842, 0.6468, 0.6883], ["O", 0.2755, 0.025, 0.8038], ["In", 0.8972, 0.6684, 0.7238], ["In", 0.6822, 0.7713, 0.6657], ["O", 0.9244, 0.3911, 0.3122], ["O", 0.5789, 0.2226, 0.2488], ["O", 0.8829, 0.3072, 0.8265], ["O", 0.0918, 0.5894, 0.4529], ["O", 0.5707, 0.3224, 0.8339], ["O", 0.766, 0.0773, 0.2633], ["O", 0.2865, 0.4262, 0.3807], ["O", 0.6369, 0.1155, 0.6134], ["O", 0.3048, 0.7239, 0.6425], ["O", 0.1564, 0.4637, 0.6835], ["O", 0.6064, 0.6346, 0.5896], ["O", 0.0986, 0.0801, 0.2642], ["Tb", 0.5706, 0.2214, 0.6734], ["Tb", 0.2356, 0.9831, 0.7102], ["In", 0.6945, 0.3845, 0.4317], ["O", 0.7027, 0.5728, 0.7539], ["O", 0.3405, 0.3908, 0.6357], ["Tb", 0.9383, 0.42, 0.5094], ["O", 0.5634, 0.0142, 0.8266], ["In", 0.1001, 0.4974, 0.2651], ["Tb", 0.454, 0.5038, 0.4492], ["O", 0.7228, 0.2717, 0.7328], ["Tb", 0.6966, 0.2014, 0.317], ["In", 0.6727, 0.2196, 0.8123], ["O", 0.1201, 0.2057, 0.7838], ["O", 0.0993, 0.0712, 0.6843], ["Tb", 0.0903, 0.5684, 0.6217], ["In", 0.8917, 0.5604, 0.322], ["O", 0.9735, 0.5955, 0.5605], ["Tb", 0.3365, 0.2381, 0.8114], ["O", 0.2712, 0.8703, 0.4214], ["Tb", 0.6861, 0.8172, 0.5323], ["O", 0.4112, 0.6774, 0.4412], ["O", 0.9911, 0.8803, 0.425], ["In", 0.0522, 0.7344, 0.4246], ["Tb", 0.3729, 0.1059, 0.4178], ["In", 0.355, 0.8892, 0.8138], ["O", 0.7166, 0.4054, 0.518], ["O", 0.9438, 0.1945, 0.6951], ["O", 0.1427, 0.3502, 0.2508], ["Tb", 0.5138, 0.4701, 0.7083], ["O", 0.8554, 0.0136, 0.8288], ["O", 0.726, 0.8788, 0.7357], ["Tb", 0.29, 0.653, 0.729], ["O", 0.1908, 0.597, 0.3374], ["O", 0.0191, 0.2004, 0.3474], ["O", 0.9619, 0.5481, 0.6931], ["O", 0.4525, 0.7907, 0.3076], ["O", 0.3974, 0.3345, 0.2799], ["O", 0.9147, 0.6353, 0.8474], ["O", 0.659, 0.6479, 0.4789], ["In", 0.6021, 0.1805, 0.5363], ["Tb", 0.0581, 0.3943, 0.3919], ["In", 0.3855, 0.6309, 0.3595], ["Tb", 0.9394, 0.0214, 0.7458], ["O", 0.0612, 0.7646, 0.3385], ["H", 0.6235, 0.2912, 0.222], ["H", 0.2767, 0.8786, 0.2211], ["H", 0.0845, 0.7143, 0.248], ["H", 0.7839, 0.6308, 0.2415], ["H", 0.3709, 0.3849, 0.9156], ["H", 0.3181, 0.6964, 0.9006], ["H", 0.1643, 0.3893, 0.9116], ["H", 0.1332, 0.0883, 0.9154]]}, "structure_after_r2scan": {"lattice_angstrom": [[11.424, 0.0, 0.0], [-5.712, 9.894, 0.0], [0.0, 0.0, 25.026]], "sites_fractional": [["W", 0.0924, 0.6523, 0.0724], ["Se", 0.7606, 0.3168, 0.0049], ["Se", 0.7616, 0.3184, 0.1386], ["W", 0.2597, 0.9835, 0.0719], ["Se", 0.9267, 0.6515, 0.0047], ["Se", 0.9245, 0.6514, 0.1384], ["W", 0.0945, 0.151, 0.0726], ["Se", 0.7585, 0.8178, 0.0058], ["Se", 0.7609, 0.8179, 0.1399], ["W", 0.2614, 0.485, 0.073], ["Se", 0.9264, 0.15, 0.006], ["Se", 0.9284, 0.1519, 0.1389], ["W", 0.4286, 0.8177, 0.0729], ["Se", 0.0944, 0.487, 0.0066], ["Se", 0.0938, 0.4862, 0.1385], ["W", 0.4266, 0.3177, 0.0724], ["Se", 0.0933, 0.9836, 0.0057], ["Se", 0.0931, 0.9831, 0.1391], ["W", 0.5941, 0.6508, 0.0732], ["Se", 0.26, 0.318, 0.0063], ["Se", 0.261, 0.3175, 0.1399], ["W", 0.7596, 0.9841, 0.0732], ["Se", 0.4289, 0.651, 0.0064], ["Se", 0.4275, 0.6507, 0.1403], ["W", 0.5942, 0.1507, 0.0725], ["Se", 0.2616, 0.8172, 0.0056], ["Se", 0.2601, 0.8169, 0.1385], ["W", 0.7603, 0.484, 0.0716], ["Se", 0.4271, 0.1508, 0.0055], ["Se", 0.4254, 0.1497, 0.1385], ["W", 0.9259, 0.8175, 0.0719], ["Se", 0.5933, 0.485, 0.0054], ["Se", 0.5941, 0.4829, 0.1393], ["W", 0.9274, 0.3182, 0.0721], ["Se", 0.594, 0.9839, 0.0057], ["Se", 0.5936, 0.9851, 0.1402], ["O", 0.6938, 0.3788, 0.3448], ["O", 0.4392, 0.0103, 0.6787], ["O", 0.4135, 0.2387, 0.7216], ["In", 0.0141, 0.004, 0.4866], ["O", 0.0221, 0.619, 0.2424], ["Tb", 0.0565, 0.9424, 0.3265], ["O", 0.1381, 0.0827, 0.8781], ["Tb", 0.2061, 0.2941, 0.7007], ["O", 0.4391, 0.7436, 0.8009], ["O", 0.0324, 0.1133, 0.5611], ["O", 0.2143, 0.7809, 0.8687], ["Tb", 0.4073, 0.6035, 0.6036], ["In", 0.4608, 0.9174, 0.6118], ["O", 0.2409, 0.8013, 0.7478], ["In", 0.7708, 0.1165, 0.4425], ["O", 0.7428, 0.5731, 0.2739], ["In", 0.0269, 0.2016, 0.8515], ["Tb", 0.0039, 0.9406, 0.6145], ["Tb", 0.3038, 0.8414, 0.3332], ["Tb", 0.6785, 0.8947, 0.3128], ["Tb", 0.6628, 0.8692, 0.8163], ["Tb", 0.0939, 0.8678, 0.8411], ["O", 0.5067, 0.3584, 0.4151], ["Tb", 0.0769, 0.5439, 0.8605], ["O", 0.7926, 0.17, 0.5218], ["Tb", 0.3833, 0.139, 0.2696], ["O", 0.2332, 0.5614, 0.5488], ["O", 0.0195, 0.8627, 0.7589], ["In", 0.5047, 0.3983, 0.5816], ["O", 0.3894, 0.4342, 0.5286], ["Tb", 0.9699, 0.3748, 0.7368], ["O", 0.6191, 0.6705, 0.853], ["O", 0.3862, 0.4414, 0.7715], ["O", 0.5857, 0.1647, 0.4504], ["Tb", 0.3132, 0.7398, 0.4927], ["O", 0.6542, 0.4346, 0.638], ["O", 0.7894, 0.9304, 0.6127], ["Tb", 0.1667, 0.3324, 0.543], ["O", 0.078, 0.3285, 0.4699], ["O", 0.8419, 0.6, 0.4045], ["O", 0.9116, 0.8236, 0.5379], ["Tb", 0.8603, 0.1504, 0.6109], ["O", 0.2596, 0.1172, 0.3486], ["O", 0.2322, 0.9132, 0.2607], ["O", 0.5947, 0.6601, 0.3618], ["In", 0.7867, 0.763, 0.4087], ["O", 0.4635, 0.0687, 0.3334], ["O", 0.004, 0.3584, 0.5859], ["Tb", 0.7137, 0.5471, 0.8379], ["O", 0.5047, 0.7969, 0.5549], ["O", 0.1504, 0.5149, 0.7884], ["O", 0.4062, 0.9563, 0.5339], ["O", 0.4667, 0.203, 0.5786], ["In", 0.2863, 0.0365, 0.5546], ["O", 0.2903, 0.5983, 0.8975], ["O", 0.3663, 0.3822, 0.8801], ["O", 0.865, 0.7394, 0.6535], ["O", 0.8429, 0.8602, 0.332], ["O", 0.6925, 0.0356, 0.3704], ["In", 0.2257, 0.277, 0.3148], ["In", 0.4052, 0.563, 0.839], ["Tb", 0.8103, 0.6063, 0.573], ["O", 0.184, 0.9182, 0.6174], ["O", 0.8585, 0.329, 0.4227], ["O", 0.818, 0.9577, 0.4591], ["Tb", 0.5605, 0.4623, 0.3312], ["In", 0.9689, 0.1665, 0.2641], ["O", 0.2296, 0.0934, 0.486], ["O", 0.0835, 0.3534, 0.9055], ["O", 0.4993, 0.6479, 0.6878], ["O", 0.2942, 0.0257, 0.8038], ["In", 0.9174, 0.6725, 0.7242], ["In", 0.6978, 0.7732, 0.6668], ["O", 0.9272, 0.3926, 0.3116], ["O", 0.6005, 0.236, 0.2452], ["O", 0.9028, 0.3148, 0.8269], ["O", 0.0996, 0.5908, 0.4517], ["O", 0.5878, 0.3242, 0.834], ["O", 0.7667, 0.0778, 0.2619], ["O", 0.3232, 0.4333, 0.372], ["O", 0.6513, 0.118, 0.612], ["O", 0.3209, 0.7266, 0.6414], ["O", 0.1739, 0.4651, 0.6812], ["O", 0.6225, 0.6377, 0.5881], ["O", 0.1, 0.0905, 0.261], ["Tb", 0.5872, 0.2234, 0.6736], ["Tb", 0.2528, 0.9862, 0.7106], ["In", 0.7033, 0.3873, 0.4318], ["O", 0.7216, 0.5771, 0.7532], ["O", 0.3623, 0.392, 0.6366], ["Tb", 0.95, 0.4223, 0.5087], ["O", 0.5816, 0.0169, 0.8277], ["In", 0.1027, 0.5011, 0.265], ["Tb", 0.4627, 0.512, 0.4505], ["O", 0.7394, 0.2705, 0.7332], ["Tb", 0.7006, 0.199, 0.3181], ["In", 0.692, 0.2226, 0.8134], ["O", 0.139, 0.2064, 0.7842], ["O", 0.116, 0.0733, 0.683], ["Tb", 0.1062, 0.5726, 0.6211], ["In", 0.8869, 0.555, 0.3217], ["O", 0.9909, 0.6011, 0.5587], ["Tb", 0.3563, 0.24, 0.8125], ["O", 0.2776, 0.8742, 0.42], ["Tb", 0.7017, 0.8226, 0.5315], ["O", 0.4098, 0.6759, 0.4377], ["O", 0.0075, 0.8877, 0.4199], ["In", 0.0571, 0.7337, 0.4236], ["Tb", 0.3805, 0.1105, 0.4174], ["In", 0.373, 0.8901, 0.8141], ["O", 0.7291, 0.4066, 0.5183], ["O", 0.9615, 0.1952, 0.6944], ["O", 0.1423, 0.3546, 0.2459], ["Tb", 0.5308, 0.4717, 0.7078], ["O", 0.8759, 0.0166, 0.8303], ["O", 0.7396, 0.8798, 0.737], ["Tb", 0.3073, 0.6555, 0.7283], ["O", 0.2004, 0.5974, 0.3362], ["O", 0.0325, 0.217, 0.3462], ["O", 0.9792, 0.5497, 0.6936], ["O", 0.4577, 0.7946, 0.3033], ["O", 0.4078, 0.3394, 0.2746], ["O", 0.9332, 0.6361, 0.8456], ["O", 0.6684, 0.6578, 0.4748], ["In", 0.6129, 0.1787, 0.5341], ["Tb", 0.0677, 0.4032, 0.3902], ["In", 0.3968, 0.6361, 0.3558], ["Tb", 0.9552, 0.0228, 0.7458], ["O", 0.0646, 0.7495, 0.338], ["H", 0.645, 0.3305, 0.2354], ["H", 0.2306, 0.8816, 0.2247], ["H", 0.08, 0.713, 0.2523], ["H", 0.7761, 0.6578, 0.2555], ["H", 0.3939, 0.3919, 0.9169], ["H", 0.3188, 0.6939, 0.8969], ["H", 0.1783, 0.392, 0.914], ["H", 0.1693, 0.1033, 0.9145]]}, "definitions": "The barrier for holes is the channel's valence edge less the insulator's, and that for electrons is the insulator's conduction edge less the channel's. By our own rule, the glass's valence edge passes over one filled level for every 20 anions, which in oxides usually puts it 0.2 to 0.7 eV under the highest, and with nitrogen can put it further. Its conduction edge passes over up to as many empty levels that are spread over fewer than ten atoms.", "run_times": ["r²SCAN and HSE06 on the channel in our DFT code, 2 runs (3 to 12 atoms): 24 to 45 s each on 16 vCPUs (AMD EPYC, Intel Xeon).", "melt, quench and vibrations of the glass with PET-MAD, 6 runs (100 atoms): 1,605 to 2,419 s each on 4 vCPUs (AMD EPYC).", "r²SCAN relaxation of the glass in our DFT code, 6 runs (100 atoms): 94 to 527 s each on 16 vCPUs (AMD EPYC).", "levels of the glass in our DFT code, once with HSE06 and twice with dielectric-dependent PBE0, 6 runs (100 atoms): 306 to 399 s each on 16 vCPUs (AMD EPYC, Intel Xeon).", "melt and quench of the film with PET-MAD, 16 runs (137 atoms): 2,059 to 2,475 s each on 4 vCPUs (AMD EPYC).", "relaxation of the sheet on the film with PET-MAD and D3, 16 runs (173 atoms): 570 to 3,611 s each on 4 vCPUs (AMD EPYC).", "r²SCAN+rVV10 relaxation of the stack in our DFT code, 16 runs (173 atoms): 100 to 329 s each on 16 vCPUs (AMD EPYC, Intel Xeon)."]}